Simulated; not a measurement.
{"material": "WSi₂ on BAs(110)", "family": "semiconductors under one contact", "design": {"semiconductor": "BAs", "face": "(110)", "contact": "WSi2"}, "name": "WSi₂ on BAs(110)", "semiconductor": "BAs", "semiconductor_face": "(110)", "contact": "WSi2", "contact_structure": "MoSi₂ type", "contact_space_group": "I4/mmm", "spin": "none, so any magnetic order is left out", "terminating_element": null, "segregated_element": null, "method": "Periodic cells of alternating semiconductor and contact, each with two interfaces and its own orientation of the contact, which takes the strain. The learned potential PET-MAD chose each cell's endings and arrangement. Our DFT code then relaxed all but the semiconductor's middle in r²SCAN (PAW, 480 eV). A barrier joins r²SCAN's Fermi level to the bulk's HSE06 band edges through the electrostatic potential in that middle, with spin–orbit coupling in the valence edge. It and the interface energy are means of the cell's two interfaces. The interface energy is against the bulk semiconductor and the strained contact, whose strain energy is the learned potential's, at the chemical potentials given, which are in the middle of any range that is left free, and against the pure element for any added atoms. That with no reservoir has each cell at the potentials that favour it least, of those that the two crystals allow. A relaxation has settled once its forces are under 0.12 eV/Å and the next step promises under 0.03 eV, or once they are under 0.35 eV/Å and two steps have gained under 0.03 eV.", "check_against_measurements": {"summary": "The calculated electron barriers were compared with 84 published values, for cleanly laid metals and a few silicides on 16 semiconductors, and their difference between two semiconductors under one contact was 0.42 eV off (root mean square), or 0.38 eV without two partly finished cases. Diamond, SiC, GaN and ZnO were then set aside, as their barriers had been 0.6 to 1.2 eV off in separate checks of changing the contact, and on the other eleven it was 0.30 eV off, against 0.58 eV for predicting none, with barriers that were 0.16 eV too low on average, and nearly 0.4 eV on ZnS, ZnTe and CdTe. The difference between two contacts on one III–V crystal was worse than predicting none, and so was that between two nitrides or other such compounds on Si or Ge. On Ge, counting a later comparison, six of the seven contacts that were calculated under 0.35 eV measure 0.49 to 0.60. The ordered alloys, InAs, GaSb, AlSb, AlP, BP, BAs, BeTe, CdSe, the polar faces of CdS, compound contacts on any of these but Si and Ge, hole barriers, interface energies and the effect of changing the face are unchecked.", "properties": {"electron barrier": {"bar": "missed, with an error in a change of 0.42 eV, against a bar of 0.40 and 1.50 for predicting no change, once two partly finished cases are counted", "least_change_taken_as_resolved": "0.45 eV"}}, "failed": {"a barrier's change between two contacts on one III–V crystal": "an error in a change of 0.22 eV, against a bar of 0.40 and 0.17 for predicting no change", "a barrier's change between two nitrides or other such compounds on Si or Ge": "an error in a change of 0.36 eV, against a bar of 0.40 and 0.26 for predicting no change"}}, "notes": ["arsenic's chemical potential is against its layers as r²SCAN relaxed them, which lie much further apart than in grey arsenic", "every interface is clean and at 0 K; the search lets the outer 3 to 4 Å of each crystal mix, which for a reactive metal can take up most or all of the contact, as that may be only 11 Å thick", "the search is short and can miss the lowest arrangement, and the barriers have no image lowering or band bending", "the k-mesh is shifted to leave out the zone's centre, so states at a band's very edge aren't sampled; a negative barrier means that the Fermi level lies in the band, and its size is rough", "VASP supplied the band edges' small steps from the k-mesh to the true extrema, and the spin–orbit shift"], "caution": "Some of these results are doubtful; see the notes after them.", "electron_barrier_eV": 1.51, "hole_barrier_eV": 0.25, "hse06_band_gap_eV": 1.76, "interface_energy_J_per_m2": 2.1, "interface_energy_with_no_reservoir_J_per_m2": 2.23, "values_are": "means over the cells", "cells_without_a_result": 0, "barrier_standard_error_eV": 0.1, "barrier_standard_error_is": "from the 0.14 eV by which such a contact's cells usually scatter", "chemical_potentials_against_the_elements_eV": {"B": -0.1, "As": -0.1, "W": -0.47, "Si": -0.23}, "cells": [{"contact_face": "(001)", "contact_strains_percent": [5.4, -0.6], "area_angstrom2": 64.8, "formula": "As44B44Si42W24", "electron_barrier_eV": 1.48, "hole_barrier_eV": 0.28, "interface_energy_J_per_m2": 2.07, "rough_electron_barriers_at_the_semiconductors_upper_and_lower_faces_from_the_field_in_its_middle_eV": [1.41, 1.55], "k_mesh": [4, 4, 1], "largest_force_eV_per_angstrom": 0.073, "relaxation_settled": true, "thickest_mixed_layer_angstrom": 0.0, "contact_atoms": 66, "contact_atoms_over_3.6_angstrom_from_the_semiconductors": 41, "structure_from_the_learned_potential": {"lattice_angstrom": [[6.769, 0.0, 0.0], [0.0, 9.573, 0.0], [-0.024, 4.56, 33.494]], "species": ["Si", "Si", "Si", "Si", "Si", "Si", "W", "W", "W", "W", "W", "W", "Si", "Si", "Si", "Si", "Si", "Si", "B", "As", "As", "B", "B", "B", "B", "As", "As", "As", "As", "B", "B", "B", "B", "As", "As", "B", "As", "B", "As", "B", "As", "B", "As", "B", "As", "B", "As", "B", "As", "B", "As", "B", "As", "B", "As", "B", "As", "B", "As", "B", "As", "B", "As", "B", "As", "B", "As", "B", "As", "B", "As", "B", "As", "B", "As", "B", "As", "B", "As", "B", "As", "B", "As", "B", "As", "B", "As", "B", "As", "B", "As", "B", "B", "As", "As", "As", "B", "B", "As", "As", "As", "B", "B", "B", "As", "As", "W", "W", "W", "W", "W", "W", "Si", "Si", "Si", "Si", "Si", "Si", "Si", "Si", "Si", "Si", "Si", "Si", "W", "W", "W", "W", "W", "W", "Si", "Si", "Si", "Si", "Si", "Si", "Si", "Si", "Si", "Si", "Si", "Si", "W", "W", "W", "W", "W", "W", "Si", "Si", "Si", "Si", "Si", "Si"], "cartesian_positions_angstrom": [[3.399, 1.881, -13.049], [0.017, 1.882, -13.044], [3.422, 5.15, -12.919], [-0.002, 5.15, -12.918], [3.406, 8.222, -12.881], [0.006, 8.224, -12.881], [1.706, 0.297, -11.833], [1.706, 3.49, -11.842], [5.091, 3.485, -11.806], [5.089, 0.316, -11.801], [5.088, 6.696, -11.44], [1.704, 6.695, -11.422], [3.168, 1.943, -10.518], [0.28, 1.94, -10.496], [3.386, 4.757, -10.398], [0.034, 4.753, -10.397], [3.404, 8.487, -10.295], [0.011, 8.489, -10.294], [5.105, 1.91, -10.114], [5.087, 6.141, -8.548], [1.702, 6.136, -8.538], [3.394, 4.938, -8.427], [0.008, 4.939, -8.427], [3.378, 9.406, -8.42], [6.776, 9.396, -8.412], [1.684, 1.098, -8.393], [5.08, 1.038, -8.324], [3.39, 3.611, -6.842], [6.771, 3.612, -6.84], [1.694, 2.408, -6.783], [5.08, 2.4, -6.769], [5.078, 7.22, -6.747], [1.696, 7.206, -6.733], [3.376, 8.359, -6.699], [0.012, 8.354, -6.694], [0.003, 0.02, -5.056], [5.077, 5.965, -5.096], [-0.001, 4.766, -5.096], [5.079, 1.219, -5.065], [3.385, 0.021, -5.057], [1.694, 5.957, -5.09], [3.387, 4.764, -5.096], [1.694, 1.222, -5.076], [1.692, 2.393, -3.384], [0.0, 8.376, -3.384], [1.692, 7.18, -3.384], [0.0, 3.59, -3.384], [5.077, 2.393, -3.384], [3.384, 8.376, -3.384], [5.077, 7.18, -3.384], [3.384, 3.59, -3.384], [3.384, 4.786, -1.692], [1.692, 1.197, -1.692], [3.384, 0.0, -1.692], [1.692, 5.983, -1.692], [0.0, 4.786, -1.692], [5.077, 1.197, -1.692], [0.0, 0.0, -1.692], [5.077, 5.983, -1.692], [5.077, 7.18, 0.0], [3.384, 3.59, 0.0], [5.077, 2.393, 0.0], [3.384, 8.376, 0.0], [1.692, 7.18, 0.0], [0.0, 3.59, 0.0], [1.692, 2.393, 0.0], [0.0, 8.376, 0.0], [0.0, 0.0, 1.692], [5.077, 5.983, 1.692], [0.0, 4.786, 1.692], [5.077, 1.197, 1.692], [3.384, 0.0, 1.692], [1.692, 5.983, 1.692], [3.384, 4.786, 1.692], [1.692, 1.197, 1.692], [1.692, 2.393, 3.384], [0.0, 8.376, 3.384], [1.692, 7.18, 3.384], [0.0, 3.59, 3.384], [5.077, 2.393, 3.384], [3.384, 8.376, 3.384], [5.077, 7.18, 3.384], [3.384, 3.59, 3.384], [3.383, 4.811, 5.051], [1.685, 1.206, 5.119], [3.382, 0.023, 5.111], [1.665, 5.969, 5.018], [-0.001, 4.778, 5.038], [5.08, 1.206, 5.119], [-0.002, -0.002, 5.121], [5.101, 5.968, 5.018], [1.626, 7.183, 6.64], [5.134, 7.182, 6.639], [3.381, 8.245, 6.69], [3.382, 3.635, 6.76], [-0.003, 3.618, 6.766], [1.697, 2.432, 6.792], [5.065, 2.431, 6.792], [6.766, 8.463, 6.908], [1.67, 6.009, 8.3], [5.089, 6.01, 8.3], [3.38, 4.725, 8.515], [6.765, 4.694, 8.528], [3.384, 8.374, 8.7], [1.702, 1.728, 8.782], [5.056, 1.729, 8.782], [6.763, 0.186, 10.154], [3.376, 6.484, 10.173], [6.762, 3.198, 10.25], [3.377, 3.215, 10.258], [3.377, 0.202, 10.245], [6.761, 6.372, 10.253], [5.113, 8.086, 11.314], [1.644, 8.087, 11.314], [5.066, 4.839, 11.396], [1.691, 4.838, 11.397], [5.104, 1.68, 11.495], [1.652, 1.681, 11.496], [6.762, 0.071, 12.727], [3.377, 6.489, 12.736], [3.377, 3.288, 12.774], [6.761, 6.458, 12.75], [6.761, 3.292, 12.775], [3.378, 0.049, 12.769], [5.074, 8.065, 14.04], [5.062, 4.869, 14.056], [5.072, 1.673, 14.089], [1.676, 8.065, 14.039], [1.688, 4.869, 14.057], [1.678, 1.673, 14.088], [6.762, 6.465, 15.306], [6.762, 3.27, 15.334], [6.762, 0.083, 15.322], [3.378, 6.469, 15.303], [3.377, 3.269, 15.334], [3.377, 0.083, 15.326], [5.07, 8.063, 16.627], [5.068, 4.865, 16.637], [5.069, 1.676, 16.663], [1.684, 8.062, 16.623], [1.685, 4.866, 16.637], [1.684, 1.677, 16.665], [3.374, 0.1, 17.941], [3.375, 6.465, 17.887], [3.374, 3.255, 17.945], [6.758, 0.1, 17.941], [6.757, 6.465, 17.888], [6.758, 3.256, 17.944], [5.07, 8.073, 19.174], [5.07, 4.851, 19.186], [5.068, 1.69, 19.261], [1.684, 8.074, 19.161], [1.684, 4.839, 19.184], [1.684, 1.682, 19.267]]}, "structure_relaxed_in_r2scan": {"lattice_angstrom": [[6.769, 0.0, 0.0], [0.0, 9.573, 0.0], [-0.022, 4.528, 33.503]], "species": ["Si", "Si", "Si", "Si", "Si", "Si", "W", "W", "W", "W", "W", "W", "Si", "Si", "Si", "Si", "Si", "Si", "B", "As", "As", "B", "B", "B", "B", "As", "As", "As", "As", "B", "B", "B", "B", "As", "As", "B", "As", "B", "As", "B", "As", "B", "As", "B", "As", "B", "As", "B", "As", "B", "As", "B", "As", "B", "As", "B", "As", "B", "As", "B", "As", "B", "As", "B", "As", "B", "As", "B", "As", "B", "As", "B", "As", "B", "As", "B", "As", "B", "As", "B", "As", "B", "As", "B", "As", "B", "As", "B", "As", "B", "As", "B", "B", "As", "As", "As", "B", "B", "As", "As", "As", "B", "B", "B", "As", "As", "W", "W", "W", "W", "W", "W", "Si", "Si", "Si", "Si", "Si", "Si", "Si", "Si", "Si", "Si", "Si", "Si", "W", "W", "W", "W", "W", "W", "Si", "Si", "Si", "Si", "Si", "Si", "Si", "Si", "Si", "Si", "Si", "Si", "W", "W", "W", "W", "W", "W", "Si", "Si", "Si", "Si", "Si", "Si"], "cartesian_positions_angstrom": [[3.39, 1.899, -13.058], [0.024, 1.9, -13.05], [3.427, 5.172, -12.939], [-0.011, 5.172, -12.94], [3.409, 8.262, -12.896], [0.007, 8.262, -12.896], [1.709, 0.334, -11.791], [1.707, 3.542, -11.858], [5.092, 3.52, -11.822], [5.091, 0.333, -11.795], [5.091, 6.727, -11.485], [1.704, 6.734, -11.468], [3.175, 2.034, -10.55], [0.276, 2.036, -10.514], [3.376, 4.757, -10.402], [0.036, 4.757, -10.402], [3.411, 8.44, -10.278], [-0.004, 8.439, -10.275], [5.103, 1.94, -10.12], [5.083, 6.156, -8.49], [1.699, 6.147, -8.489], [3.396, 4.951, -8.431], [0.002, 4.952, -8.431], [3.388, 9.378, -8.426], [6.765, 9.369, -8.418], [1.681, 1.072, -8.45], [5.078, 1.008, -8.332], [3.388, 3.602, -6.857], [6.768, 3.604, -6.856], [1.692, 2.398, -6.818], [5.078, 2.388, -6.784], [5.077, 7.213, -6.712], [1.694, 7.208, -6.709], [3.378, 8.36, -6.684], [0.007, 8.355, -6.68], [0.002, 0.028, -5.052], [5.076, 5.952, -5.084], [-0.0, 4.756, -5.101], [5.078, 1.22, -5.065], [3.384, 0.029, -5.052], [1.694, 5.949, -5.083], [3.385, 4.754, -5.102], [1.693, 1.223, -5.085], [1.692, 2.393, -3.384], [0.0, 8.376, -3.384], [1.692, 7.18, -3.384], [0.0, 3.59, -3.384], [5.077, 2.393, -3.384], [3.384, 8.376, -3.384], [5.077, 7.18, -3.384], [3.384, 3.59, -3.384], [3.384, 4.786, -1.692], [1.692, 1.197, -1.692], [3.384, 0.0, -1.692], [1.692, 5.983, -1.692], [0.0, 4.786, -1.692], [5.077, 1.197, -1.692], [0.0, 0.0, -1.692], [5.077, 5.983, -1.692], [5.077, 7.18, 0.0], [3.384, 3.59, 0.0], [5.077, 2.393, 0.0], [3.384, 8.376, 0.0], [1.692, 7.18, 0.0], [0.0, 3.59, 0.0], [1.692, 2.393, 0.0], [0.0, 8.376, 0.0], [0.0, 0.0, 1.692], [5.077, 5.983, 1.692], [0.0, 4.786, 1.692], [5.077, 1.197, 1.692], [3.384, 0.0, 1.692], [1.692, 5.983, 1.692], [3.384, 4.786, 1.692], [1.692, 1.197, 1.692], [1.692, 2.393, 3.384], [0.0, 8.376, 3.384], [1.692, 7.18, 3.384], [0.0, 3.59, 3.384], [5.077, 2.393, 3.384], [3.384, 8.376, 3.384], [5.077, 7.18, 3.384], [3.384, 3.59, 3.384], [3.383, 4.808, 5.054], [1.684, 1.198, 5.108], [3.383, 0.019, 5.119], [1.666, 5.972, 5.025], [-0.002, 4.777, 5.045], [5.081, 1.199, 5.108], [-0.002, -0.005, 5.132], [5.1, 5.972, 5.025], [1.627, 7.178, 6.656], [5.136, 7.178, 6.655], [3.382, 8.244, 6.726], [3.381, 3.625, 6.752], [-0.003, 3.605, 6.763], [1.696, 2.418, 6.784], [5.066, 2.418, 6.784], [6.766, 8.454, 6.91], [1.666, 6.0, 8.307], [5.092, 6.001, 8.307], [3.379, 4.708, 8.528], [6.763, 4.682, 8.556], [3.38, 8.3, 8.758], [1.701, 1.693, 8.765], [5.057, 1.694, 8.765], [6.763, 0.221, 10.11], [3.379, 6.471, 10.175], [6.763, 3.192, 10.245], [3.378, 3.216, 10.252], [3.379, 0.213, 10.237], [6.763, 6.378, 10.251], [5.112, 8.063, 11.316], [1.645, 8.063, 11.317], [5.075, 4.826, 11.415], [1.682, 4.826, 11.416], [5.094, 1.684, 11.513], [1.664, 1.683, 11.513], [6.762, 0.08, 12.749], [3.378, 6.499, 12.754], [3.377, 3.294, 12.798], [6.762, 6.466, 12.759], [6.763, 3.306, 12.794], [3.378, 0.061, 12.788], [5.078, 8.076, 14.028], [5.064, 4.87, 14.049], [5.072, 1.676, 14.077], [1.678, 8.074, 14.027], [1.691, 4.872, 14.05], [1.683, 1.676, 14.076], [6.76, 6.466, 15.306], [6.762, 3.274, 15.334], [6.761, 0.092, 15.322], [3.38, 6.467, 15.303], [3.378, 3.27, 15.337], [3.379, 0.09, 15.327], [5.07, 8.072, 16.638], [5.067, 4.861, 16.649], [5.069, 1.684, 16.671], [1.685, 8.073, 16.635], [1.688, 4.86, 16.65], [1.685, 1.686, 16.669], [3.376, 0.112, 17.939], [3.379, 6.464, 17.892], [3.374, 3.255, 17.954], [6.763, 0.112, 17.939], [6.761, 6.461, 17.894], [6.764, 3.256, 17.952], [5.069, 8.071, 19.166], [5.069, 4.855, 19.188], [5.069, 1.69, 19.253], [1.685, 8.072, 19.15], [1.685, 4.847, 19.2], [1.686, 1.681, 19.266]]}}, {"contact_face": "(112)", "contact_strains_percent": [5.7, -0.4], "area_angstrom2": 64.8, "formula": "As52B50Si34W18", "electron_barrier_eV": 1.53, "hole_barrier_eV": 0.23, "interface_energy_J_per_m2": 2.12, "k_mesh": [4, 4, 1], "largest_force_eV_per_angstrom": 0.035, "relaxation_settled": true, "thickest_mixed_layer_angstrom": 0.0, "contact_atoms": 52, "contact_atoms_over_3.6_angstrom_from_the_semiconductors": 31, "structure_from_the_learned_potential": {"lattice_angstrom": [[-6.769, 0.0, 0.0], [-3.384, -9.573, 0.0], [3.854, 2.528, 33.529]], "species": ["Si", "Si", "Si", "W", "W", "W", "Si", "Si", "Si", "Si", "Si", "Si", "W", "W", "W", "Si", "Si", "As", "As", "B", "As", "B", "As", "B", "As", "B", "B", "As", "B", "As", "B", "As", "B", "As", "As", "As", "As", "B", "B", "B", "B", "As", "B", "As", "B", "As", "B", "As", "B", "As", "B", "As", "B", "As", "B", "As", "B", "As", "B", "As", "B", "As", "B", "As", "B", "As", "B", "As", "B", "As", "B", "As", "B", "As", "B", "As", "B", "As", "B", "As", "B", "As", "B", "As", "B", "As", "B", "As", "B", "As", "B", "As", "B", "As", "B", "As", "B", "B", "B", "As", "As", "As", "As", "B", "As", "As", "B", "B", "As", "B", "B", "As", "B", "B", "As", "As", "As", "B", "As", "Si", "Si", "W", "W", "W", "Si", "Si", "Si", "Si", "Si", "Si", "W", "W", "W", "Si", "Si", "Si", "Si", "Si", "Si", "W", "W", "W", "Si", "Si", "Si", "Si", "Si", "Si", "W", "W", "W", "Si", "Si", "Si"], "cartesian_positions_angstrom": [[-8.31, -5.859, -14.537], [-4.938, -9.054, -14.469], [-4.932, -2.626, -14.401], [-5.785, -5.065, -13.918], [-9.16, -8.239, -13.907], [-2.402, -1.882, -13.835], [-3.431, -4.378, -13.307], [-6.705, -1.075, -13.149], [-6.69, -7.402, -13.109], [-4.155, -6.713, -12.625], [-3.996, -0.272, -12.561], [-7.153, -3.57, -12.48], [-8.481, -5.833, -12.029], [-4.923, -8.987, -11.941], [-4.937, -2.476, -11.738], [-2.49, -3.34, -11.471], [-9.235, -8.396, -11.468], [-6.831, -1.116, -10.295], [-3.186, -0.886, -10.237], [-5.08, -7.299, -10.228], [-6.788, -6.071, -10.133], [-8.508, -7.254, -10.015], [-3.388, -6.018, -10.014], [-1.707, -2.294, -9.983], [-5.085, -3.553, -8.702], [-6.764, -4.789, -8.502], [-6.762, -0.026, -8.446], [-5.058, -8.361, -8.442], [-3.405, -4.728, -8.425], [-1.686, -3.583, -8.415], [-6.766, -9.524, -8.408], [-8.469, -8.405, -8.359], [-5.08, -2.404, -6.872], [-3.385, -1.213, -6.783], [-6.755, -5.96, -6.775], [-6.766, -1.216, -6.777], [-3.393, -5.951, -6.747], [-5.066, -7.163, -6.749], [-1.687, -2.406, -6.732], [-8.463, -7.145, -6.734], [-6.762, -4.783, -5.075], [-8.46, -8.372, -5.069], [-3.389, -4.775, -5.059], [-5.075, -8.381, -5.08], [-3.389, -0.009, -5.084], [-5.076, -3.579, -5.118], [-6.763, -0.007, -5.082], [-1.69, -3.592, -5.056], [-5.077, -2.393, -3.384], [-6.769, -5.983, -3.384], [-1.692, -2.393, -3.384], [-3.384, -5.983, -3.384], [-5.077, -7.18, -3.384], [-3.384, -1.197, -3.384], [-8.461, -7.18, -3.384], [-6.769, -1.197, -3.384], [-3.384, 0.0, -1.692], [-5.077, -3.59, -1.692], [-6.769, 0.0, -1.692], [-1.692, -3.59, -1.692], [-3.384, -4.786, -1.692], [-5.077, -8.376, -1.692], [-6.769, -4.786, -1.692], [-8.461, -8.376, -1.692], [-5.077, -7.18, 0.0], [-3.384, -1.197, 0.0], [-8.461, -7.18, 0.0], [-6.769, -1.197, 0.0], [-1.692, -2.393, 0.0], [-3.384, -5.983, 0.0], [-5.077, -2.393, 0.0], [-6.769, -5.983, 0.0], [-3.384, -4.786, 1.692], [-5.077, -8.376, 1.692], [-6.769, -4.786, 1.692], [-8.461, -8.376, 1.692], [-6.769, 0.0, 1.692], [-1.692, -3.59, 1.692], [-3.384, 0.0, 1.692], [-5.077, -3.59, 1.692], [-1.692, -2.393, 3.384], [-3.384, -5.983, 3.384], [-5.077, -2.393, 3.384], [-6.769, -5.983, 3.384], [-8.461, -7.18, 3.384], [-6.769, -1.197, 3.384], [-5.077, -7.18, 3.384], [-3.384, -1.197, 3.384], [-6.774, -0.009, 5.078], [-1.695, -3.584, 5.112], [-3.38, -0.013, 5.092], [-5.078, -3.594, 5.054], [-6.776, -4.783, 5.074], [-8.461, -8.385, 5.077], [-3.383, -4.782, 5.064], [-5.078, -8.376, 5.072], [-5.078, -2.41, 6.727], [-5.083, -7.15, 6.742], [-8.469, -7.172, 6.745], [-3.375, -5.962, 6.755], [-6.775, -1.225, 6.763], [-6.786, -5.964, 6.769], [-3.382, -1.216, 6.8], [-1.692, -2.414, 6.865], [-5.088, -8.405, 8.378], [-5.07, -3.594, 8.403], [-3.402, -9.578, 8.402], [-3.355, -4.747, 8.439], [-8.484, -8.364, 8.444], [-6.789, -9.547, 8.454], [-6.77, -4.792, 8.492], [-1.68, -3.552, 8.691], [-5.076, -2.297, 9.964], [-5.008, -7.246, 10.033], [-3.344, -6.034, 10.037], [-6.768, -6.074, 10.126], [-6.745, -1.132, 10.211], [-8.452, -7.325, 10.236], [-3.605, -0.902, 10.321], [-4.477, -3.463, 11.414], [-4.299, -8.413, 11.55], [-1.866, -2.467, 11.772], [-8.634, -8.98, 11.95], [-5.117, -5.778, 12.029], [-2.633, -4.808, 12.52], [-6.213, -1.688, 12.644], [-6.389, -8.076, 12.651], [-6.902, -4.172, 12.97], [-3.524, -0.968, 13.135], [-3.36, -7.152, 13.284], [-1.082, -0.112, 13.856], [-4.418, -3.299, 13.883], [-7.788, -6.466, 13.93], [-1.881, -2.506, 14.403], [-8.666, -8.905, 14.498], [-5.29, -5.679, 14.522], [-6.105, -8.11, 15.169], [-2.705, -4.889, 15.162], [-6.116, -1.72, 15.156], [-6.967, -4.09, 15.769], [-3.593, -0.924, 15.802], [-3.59, -7.305, 15.814], [-1.08, -0.112, 16.444], [-7.836, -6.493, 16.446], [-4.462, -3.296, 16.438], [-5.274, -5.722, 17.075], [-1.905, -2.522, 17.073], [-8.66, -8.912, 17.116], [-6.153, -1.713, 17.712], [-6.148, -8.101, 17.76], [-2.768, -4.919, 17.733], [-3.623, -7.301, 18.398], [-7.02, -4.125, 18.324], [-3.632, -0.908, 18.416]]}, "structure_relaxed_in_r2scan": {"lattice_angstrom": [[-6.769, 0.0, 0.0], [-3.384, -9.573, 0.0], [3.883, 2.545, 33.538]], "species": ["Si", "Si", "Si", "W", "W", "W", "Si", "Si", "Si", "Si", "Si", "Si", "W", "W", "W", "Si", "Si", "As", "As", "B", "As", "B", "As", "B", "As", "B", "B", "As", "B", "As", "B", "As", "B", "As", "As", "As", "As", "B", "B", "B", "B", "As", "B", "As", "B", "As", "B", "As", "B", "As", "B", "As", "B", "As", "B", "As", "B", "As", "B", "As", "B", "As", "B", "As", "B", "As", "B", "As", "B", "As", "B", "As", "B", "As", "B", "As", "B", "As", "B", "As", "B", "As", "B", "As", "B", "As", "B", "As", "B", "As", "B", "As", "B", "As", "B", "As", "B", "B", "B", "As", "As", "As", "As", "B", "As", "As", "B", "B", "As", "B", "B", "As", "B", "B", "As", "As", "As", "B", "As", "Si", "Si", "W", "W", "W", "Si", "Si", "Si", "Si", "Si", "Si", "W", "W", "W", "Si", "Si", "Si", "Si", "Si", "Si", "W", "W", "W", "Si", "Si", "Si", "Si", "Si", "Si", "W", "W", "W", "Si", "Si", "Si"], "cartesian_positions_angstrom": [[-8.324, -5.88, -14.528], [-4.948, -9.06, -14.476], [-4.939, -2.652, -14.428], [-5.789, -5.089, -13.923], [-9.17, -8.276, -13.896], [-2.418, -1.909, -13.835], [-3.454, -4.412, -13.286], [-6.709, -1.085, -13.162], [-6.676, -7.416, -13.087], [-4.178, -6.743, -12.624], [-4.005, -0.296, -12.585], [-7.137, -3.569, -12.528], [-8.465, -5.864, -12.016], [-4.92, -9.01, -11.963], [-4.907, -2.47, -11.748], [-2.462, -3.367, -11.498], [-9.298, -8.376, -11.467], [-6.816, -1.13, -10.312], [-3.206, -0.895, -10.234], [-5.065, -7.292, -10.251], [-6.783, -6.07, -10.122], [-8.512, -7.244, -10.042], [-3.393, -5.991, -10.011], [-1.726, -2.288, -10.008], [-5.079, -3.557, -8.676], [-6.76, -4.797, -8.486], [-6.762, -0.035, -8.472], [-5.063, -8.366, -8.453], [-3.394, -4.734, -8.405], [-1.683, -3.578, -8.42], [-6.776, -9.518, -8.424], [-8.479, -8.401, -8.36], [-5.082, -2.412, -6.864], [-3.39, -1.211, -6.786], [-6.759, -5.972, -6.77], [-6.764, -1.213, -6.78], [-3.39, -5.957, -6.739], [-5.064, -7.17, -6.755], [-1.687, -2.395, -6.743], [-8.468, -7.149, -6.735], [-6.764, -4.783, -5.076], [-8.461, -8.377, -5.067], [-3.388, -4.774, -5.059], [-5.076, -8.382, -5.078], [-3.387, -0.008, -5.085], [-5.078, -3.581, -5.111], [-6.765, -0.005, -5.084], [-1.691, -3.587, -5.062], [-5.077, -2.393, -3.384], [-6.769, -5.983, -3.384], [-1.692, -2.393, -3.384], [-3.384, -5.983, -3.384], [-5.077, -7.18, -3.384], [-3.384, -1.197, -3.384], [-8.461, -7.18, -3.384], [-6.769, -1.197, -3.384], [-3.384, 0.0, -1.692], [-5.077, -3.59, -1.692], [-6.769, 0.0, -1.692], [-1.692, -3.59, -1.692], [-3.384, -4.786, -1.692], [-5.077, -8.376, -1.692], [-6.769, -4.786, -1.692], [-8.461, -8.376, -1.692], [-5.077, -7.18, 0.0], [-3.384, -1.197, 0.0], [-8.461, -7.18, 0.0], [-6.769, -1.197, 0.0], [-1.692, -2.393, 0.0], [-3.384, -5.983, 0.0], [-5.077, -2.393, 0.0], [-6.769, -5.983, 0.0], [-3.384, -4.786, 1.692], [-5.077, -8.376, 1.692], [-6.769, -4.786, 1.692], [-8.461, -8.376, 1.692], [-6.769, 0.0, 1.692], [-1.692, -3.59, 1.692], [-3.384, 0.0, 1.692], [-5.077, -3.59, 1.692], [-1.692, -2.393, 3.384], [-3.384, -5.983, 3.384], [-5.077, -2.393, 3.384], [-6.769, -5.983, 3.384], [-8.461, -7.18, 3.384], [-6.769, -1.197, 3.384], [-5.077, -7.18, 3.384], [-3.384, -1.197, 3.384], [-6.774, -0.003, 5.078], [-1.694, -3.582, 5.106], [-3.382, -0.01, 5.092], [-5.078, -3.588, 5.06], [-6.776, -4.78, 5.072], [-8.462, -8.383, 5.074], [-3.382, -4.778, 5.065], [-5.08, -8.377, 5.073], [-5.083, -2.399, 6.741], [-5.085, -7.146, 6.747], [-8.471, -7.174, 6.749], [-3.378, -5.967, 6.748], [-6.78, -1.213, 6.764], [-6.785, -5.967, 6.763], [-3.383, -1.212, 6.8], [-1.691, -2.413, 6.853], [-5.094, -8.397, 8.379], [-5.076, -3.59, 8.412], [-3.416, -9.574, 8.422], [-3.36, -4.748, 8.43], [-8.488, -8.365, 8.445], [-6.791, -9.547, 8.466], [-6.773, -4.798, 8.481], [-1.685, -3.552, 8.66], [-5.098, -2.284, 9.99], [-4.993, -7.239, 10.076], [-3.337, -6.021, 10.028], [-6.766, -6.075, 10.121], [-6.75, -1.106, 10.217], [-8.453, -7.348, 10.271], [-3.599, -0.891, 10.344], [-4.456, -3.45, 11.415], [-4.294, -8.452, 11.555], [-1.883, -2.425, 11.791], [-8.656, -8.975, 11.974], [-5.116, -5.764, 12.026], [-2.627, -4.796, 12.559], [-6.154, -1.71, 12.65], [-6.381, -8.084, 12.674], [-6.907, -4.182, 12.963], [-3.519, -0.974, 13.14], [-3.336, -7.144, 13.269], [-1.068, -0.126, 13.833], [-4.367, -3.305, 13.885], [-7.763, -6.474, 13.926], [-1.863, -2.52, 14.421], [-8.646, -8.908, 14.518], [-5.26, -5.709, 14.512], [-6.068, -8.113, 15.171], [-2.683, -4.891, 15.18], [-6.09, -1.73, 15.154], [-6.943, -4.099, 15.76], [-3.57, -0.93, 15.808], [-3.557, -7.314, 15.813], [-1.059, -0.12, 16.438], [-7.817, -6.514, 16.432], [-4.448, -3.302, 16.449], [-5.235, -5.736, 17.072], [-1.873, -2.515, 17.098], [-8.635, -8.914, 17.138], [-6.128, -1.726, 17.727], [-6.127, -8.11, 17.751], [-2.75, -4.928, 17.752], [-3.598, -7.308, 18.4], [-6.993, -4.144, 18.323], [-3.618, -0.926, 18.413]]}}], "notes_on_the_results": {"notes": ["at hole barriers under 0.23 eV the Fermi level is inside r²SCAN's own valence band, whose holes may hold the barrier up", "the search could add or remove atoms at the chemical potentials given, as if from a reservoir, and the interface energy includes what that gained; had the two crystals been their only source, with pure elements left over, the same cells would give 2.23 J/m², or less if those elements reacted in turn"]}, "run_times": ["structure search with the learned potential PET-MAD, 2 runs (154 atoms): 869 to 929 s each on 16 vCPUs (AMD EPYC).", "r²SCAN relaxation in our DFT code, 2 runs (154 atoms): 145 to 172 s each on 16 vCPUs (AMD EPYC).", "r²SCAN single point in our DFT code (154 atoms): 743 s on 16 vCPUs (Intel Xeon).", "r²SCAN single point in our DFT code (154 atoms): 136 s on 16 vCPUs (AMD EPYC)."]}